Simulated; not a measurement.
{"formula": "AlF3", "space_group": "R-3c", "property": "a dopant's or impurity's charge states, levels and formation energy", "of": {"defect": "Si on F's site"}, "series": ["Guests on F's site in AlF3 (R-3c)", "Si on F's site in different crystals"], "results": {"r²SCAN": {"method": {"name": "r²SCAN supercell at one k-point, searched from several starting structures in PBEsol, corrected for its size, and set against HSE06's band edges, with the energies of the states that are stable or nearly so from a larger supercell of 152 atoms", "program": "VASP 6.6.1 for the supercells and the alignment of the band edges, and our DFT code for the host's permittivities, gap in HSE06 and competing phases, with our own scripts for the search, the relaxations and the size correction", "known_error": "As it's run here, against 16 measured levels of s and p elements on a site (12 in Si or Ge), this method was 0.09 eV off on average, or 7% of the gap (34% at worst), where guessing mid-gap is 31% off. That passed our mark. It gave no value for 2 more. The tests of the method as it's run here weren't blind: the calculation, and our rules for which values count, were refined after results on those cases had been seen, though nothing was fitted to them. Formation energies were checked only for 8 interstitial 3d metals in Si, and were 0.43 eV (16%) from measured ones on average, and mostly too low.", "formation_energies": "They are VASP's, all lowered by 0.21 eV, which is our DFT code's difference from it on single points at a charge of +1, each with its own elements. That is because VASP's PAW files here are lighter. At a charge of +3 the shifted energy still lies about 0.11 eV above our DFT code's."}, "values": {"host_band_gap_in_HSE06_eV": 10.52, "stable_charges": [3, 2, 1, 0, -1, -2, -3], "further_charges_may_be_stable": true, "transition_levels": [{"charges": "+3/+2", "above_valence_band_eV": 4.69, "below_conduction_band_eV": 5.83}, {"charges": "+2/+1", "above_valence_band_eV": 5.02, "below_conduction_band_eV": 5.49}, {"charges": "+1/0", "above_valence_band_eV": 7.02, "below_conduction_band_eV": 3.49}, {"charges": "0/-1", "above_valence_band_eV": 8.42, "below_conduction_band_eV": 2.09}, {"charges": "-1/-2", "above_valence_band_eV": 9.45, "below_conduction_band_eV": 1.07}, {"charges": "-2/-3", "above_valence_band_eV": 10.17, "below_conduction_band_eV": 0.34}], "formation_energy_with_fermi_level_at_valence_band_top_eV": {"+3": -10.55, "+2": -5.87, "+1": -0.84, "0": 6.18, "-1": 14.6, "-2": 24.05, "-3": 34.22}, "formation_energy_with_fermi_level_in_mid_gap_eV": 4.41, "growth_for_these_energies": {"favours_the_defect": "most", "chemical_potentials_from_elements_at_0_K_eV": {"Si": 0.0, "F": -5.17}, "in_equilibrium_with": ["elemental Al", "elemental Si"]}, "unpaired_electrons": {"+3": 0, "+2": 1, "+1": 0, "0": 1, "-1": 0, "-2": 1, "-3": 0}, "capture_of_a_carrier": {"charge_before": 2, "captures": "electron", "zero_phonon_line_eV": 5.49, "relaxation_energy_eV": 1.87, "mean_phonon_energy_meV": 69, "huang_rhys_factor": 27.3, "classical_barrier_to_nonradiative_capture_eV": 1.75, "emission_peak_if_radiative_eV": 3.62, "emission_width_at_300_K_eV": 0.91}}, "bader_charges": {"method": "Bader's partition of r²SCAN's density in our DFT code, on VASP's structures and spins, in units of e. They are usually much smaller than formal charges.", "by_the_cell's_charge": {"+3": {"guest": 1.81, "atom_that_it_replaces": -0.89, "nearest_neighbours": [{"element": "F", "count": 2, "mean_charge": -0.88, "in_the_perfect_crystal": -0.89}]}, "+2": {"guest": 1.07, "atom_that_it_replaces": -0.89, "nearest_neighbours": [{"element": "F", "count": 2, "mean_charge": -0.89, "in_the_perfect_crystal": -0.89}]}, "+1": {"guest": 0.34, "atom_that_it_replaces": -0.89, "nearest_neighbours": [{"element": "F", "count": 2, "mean_charge": -0.9, "in_the_perfect_crystal": -0.89}]}, "0": {"guest": -0.55, "atom_that_it_replaces": -0.89, "nearest_neighbours": [{"element": "Al", "count": 2, "mean_charge": 2.57, "in_the_perfect_crystal": 2.66}, {"element": "F", "count": 4, "mean_charge": -0.9, "in_the_perfect_crystal": -0.89}]}, "−1": {"guest": -1.16, "atom_that_it_replaces": -0.89, "nearest_neighbours": [{"element": "Al", "count": 2, "mean_charge": 2.51, "in_the_perfect_crystal": 2.66}, {"element": "F", "count": 6, "mean_charge": -0.91, "in_the_perfect_crystal": -0.89}]}, "−2": {"guest": -1.88, "atom_that_it_replaces": -0.89, "nearest_neighbours": [{"element": "Al", "count": 3, "mean_charge": 2.54, "in_the_perfect_crystal": 2.66}, {"element": "F", "count": 2, "mean_charge": -0.93, "in_the_perfect_crystal": -0.89}]}, "−3": {"guest": -2.48, "atom_that_it_replaces": -0.89, "nearest_neighbours": [{"element": "Al", "count": 4, "mean_charge": 2.52, "in_the_perfect_crystal": 2.66}]}}}, "second_code": {"method": "Our DFT code repeated the stable states in r²SCAN as single points on VASP's structures and spins, with its own PAW files and its own energies of the elements. It then searched each for a lower electronic state, with the spin free and the atoms held. The structures, the band edges, any change in a larger supercell and any hydrogen-like estimate are taken from the first calculation, so those aren't checked.", "levels_above_valence_band": {"(+3/+2)": {"VASP_eV": 4.69, "dft_eV": 4.74, "difference_as_percent_of_the_gap": 0.5}, "(+2/+1)": {"VASP_eV": 5.02, "dft_eV": 5.08, "difference_as_percent_of_the_gap": 0.6}, "(+1/0)": {"VASP_eV": 7.02, "dft_eV": 7.12, "difference_as_percent_of_the_gap": 0.9}, "(0/−1)": {"VASP_eV": 8.42, "dft_eV": 8.43, "difference_as_percent_of_the_gap": 0.1}, "(−1/−2)": {"VASP_eV": 9.45, "dft_eV": 9.42, "difference_as_percent_of_the_gap": -0.3}, "(−2/−3)": {"VASP_eV": 10.17, "dft_eV": 10.1, "difference_as_percent_of_the_gap": -0.7}}, "formation_energy_from_the_elements_in_mid_gap": {"VASP_eV": 9.79, "dft_eV": 9.58, "difference_as_percent": -2.1}, "search_by_charge": {"+3": "It found no state more than 0.05 eV lower.", "+2": "It found no state more than 0.05 eV lower.", "+1": "It found no state more than 0.05 eV lower.", "0": "It found no state more than 0.05 eV lower.", "−1": "It found no state more than 0.05 eV lower.", "−2": "It found no state more than 0.05 eV lower.", "−3": "It found no state more than 0.05 eV lower."}}, "g0w0": {"method": "Our DFT code ran G₀W₀ from r²SCAN, without spin–orbit coupling, on the host's own cell, with a k-mesh of 3×3×3, and on the defect's closed shells, with the supercell's 64 sites and one k-point. A closed shell's quasiparticle gives the level with the atoms held, and our own code corrects that for the cell's size, taking its charge as a point. VASP's energy of the relaxation that follows is added where an electron leaves, and subtracted where one arrives. A level that takes several electrons at once is the mean of its steps. These levels weren't converged in the cell's size or checked against measurements, and a d or f level can depend strongly on the functional from which G₀W₀ starts.", "host's_gap_eV": 13.68, "levels": {"(+3/+2)": {"r²SCAN's_level_as_percent_of_HSE06's_gap": 45, "G₀W₀'s_level_above_its_valence_band_eV": 6.56, "as_percent_of_its_gap": 48, "steps": [{"from_charge": 3, "to_charge": 2, "G₀W₀'s_level_with_the_atoms_held_eV": 9.23, "r²SCAN's_relaxation_energy_in_the_first_supercell_eV": 2.19, "change_in_a_larger_supercell_eV": -0.49}]}, "(+2/+1)": {"r²SCAN's_level_as_percent_of_HSE06's_gap": 48, "G₀W₀'s_level_above_its_valence_band_eV": 6.71, "as_percent_of_its_gap": 49, "steps": [{"from_charge": 1, "to_charge": 2, "G₀W₀'s_level_with_the_atoms_held_eV": 4.91, "r²SCAN's_relaxation_energy_in_the_first_supercell_eV": 1.94, "change_in_a_larger_supercell_eV": -0.14}]}, "(+1/0)": {"r²SCAN's_level_as_percent_of_HSE06's_gap": 67, "G₀W₀'s_level_above_its_valence_band_eV": 9.17, "as_percent_of_its_gap": 67, "steps": [{"from_charge": 1, "to_charge": 0, "G₀W₀'s_level_with_the_atoms_held_eV": 12.63, "r²SCAN's_relaxation_energy_in_the_first_supercell_eV": 3.3, "change_in_a_larger_supercell_eV": -0.16}]}, "(0/−1)": {"r²SCAN's_level_as_percent_of_HSE06's_gap": 80, "G₀W₀'s_level_above_its_valence_band_eV": 10.4, "as_percent_of_its_gap": 76, "steps": [{"from_charge": -1, "to_charge": 0, "G₀W₀'s_level_with_the_atoms_held_eV": 9.07, "r²SCAN's_relaxation_energy_in_the_first_supercell_eV": 1.4, "change_in_a_larger_supercell_eV": -0.06}]}, "(−1/−2)": {"r²SCAN's_level_as_percent_of_HSE06's_gap": 90, "G₀W₀'s_level_above_its_valence_band_eV": 11.53, "as_percent_of_its_gap": 84, "steps": [{"from_charge": -1, "to_charge": -2, "G₀W₀'s_level_with_the_atoms_held_eV": 13.56, "r²SCAN's_relaxation_energy_in_the_first_supercell_eV": 2.17, "change_in_a_larger_supercell_eV": 0.14}]}, "(−2/−3)": {"r²SCAN's_level_as_percent_of_HSE06's_gap": 97, "G₀W₀'s_level_above_its_valence_band_eV": 12.3, "as_percent_of_its_gap": 90, "steps": [{"from_charge": -3, "to_charge": -2, "G₀W₀'s_level_with_the_atoms_held_eV": 10.4, "r²SCAN's_relaxation_energy_in_the_first_supercell_eV": 1.7, "change_in_a_larger_supercell_eV": 0.2}]}}}}, "HSE06": {"method": {"name": "HSE06 supercell at one k-point, with the atoms relaxed from where r²SCAN left them after a search in PBEsol, and also from where the other hybrid did, and corrected for its size, with r²SCAN's changes of energy in a larger supercell of 152 atoms", "program": "Our DFT code, after the semilocal runs in VASP 6.6.1, with our own scripts for the search, the relaxations and the size correction", "known_error": "As it's run here, against 18 measured levels of s and p elements on a site (13 in Si or Ge), this method was 0.08 eV off on average, or 9% of the gap (36% at worst), and mostly too high, where guessing mid-gap is 32% off. That passed our mark. The tests of the method as it's run here weren't blind: the calculation, and our rules for which values count, were refined after results on those cases had been seen, though nothing was fitted to them."}, "values": {"host_band_gap_eV": 10.54, "stable_charges": [3, 2, 1, 0, -1, -2, -3], "further_charges_may_be_stable": true, "transition_levels": [{"charges": "+3/+2", "above_valence_band_eV": 4.77, "below_conduction_band_eV": 5.77}, {"charges": "+2/+1", "above_valence_band_eV": 5.0, "below_conduction_band_eV": 5.54}, {"charges": "+1/0", "above_valence_band_eV": 7.17, "below_conduction_band_eV": 3.38}, {"charges": "0/-1", "above_valence_band_eV": 8.32, "below_conduction_band_eV": 2.22}, {"charges": "-1/-2", "above_valence_band_eV": 9.51, "below_conduction_band_eV": 1.03}, {"charges": "-2/-3", "above_valence_band_eV": 9.9, "below_conduction_band_eV": 0.65}], "capture_of_a_carrier": {"charge_before": 2, "captures": "electron", "zero_phonon_line_eV": 5.54, "relaxation_energy_eV": 1.88, "mean_phonon_energy_meV": 70, "huang_rhys_factor": 26.8, "classical_barrier_to_nonradiative_capture_eV": 1.79, "emission_peak_if_radiative_eV": 3.66, "emission_width_at_300_K_eV": 0.91}}}, "DD-RSH-CAM": {"method": {"name": "DD-RSH-CAM supercell at one k-point, with the atoms relaxed from where r²SCAN left them after a search in PBEsol, and also from where the other hybrid did, and corrected for its size, with r²SCAN's changes of energy in a larger supercell of 152 atoms", "program": "Our DFT code, after the semilocal runs in VASP 6.6.1, with our own scripts for the search, the relaxations and the size correction", "known_error": "As it's run here, against 16 measured levels of s and p elements on a site (13 in Si or Ge), this method was 0.10 eV off on average, or 10% of the gap (42% at worst), and mostly too high, where guessing mid-gap is 31% off. That passed our mark. It gave no value for 2 more. The tests of the method as it's run here weren't blind: the calculation, and our rules for which values count, were refined after results on those cases had been seen, though nothing was fitted to them."}, "values": {"host_band_gap_eV": 15.53, "stable_charges": [3, 2, 1, 0, -1, -2, -3], "further_charges_may_be_stable": true, "transition_levels": [{"charges": "+3/+2", "above_valence_band_eV": 8.3, "below_conduction_band_eV": 7.23}, {"charges": "+2/+1", "above_valence_band_eV": 8.4, "below_conduction_band_eV": 7.13}, {"charges": "+1/0", "above_valence_band_eV": 10.43, "below_conduction_band_eV": 5.09}, {"charges": "0/-1", "above_valence_band_eV": 11.63, "below_conduction_band_eV": 3.9}, {"charges": "-1/-2", "above_valence_band_eV": 13.1, "below_conduction_band_eV": 2.43}, {"charges": "-2/-3", "above_valence_band_eV": 13.22, "below_conduction_band_eV": 2.31}], "capture_of_a_carrier": {"charge_before": 2, "captures": "hole", "zero_phonon_line_eV": 8.3, "relaxation_energy_eV": 3.59, "mean_phonon_energy_meV": 60, "huang_rhys_factor": 60.2, "classical_barrier_to_nonradiative_capture_eV": 1.54, "emission_peak_if_radiative_eV": 4.7, "emission_width_at_300_K_eV": 1.2}}}}, "agreement": "The functionals r²SCAN, HSE06 and DD-RSH-CAM agree that this defect can turn positive (a donor level) or negative (an acceptor level), and that it is stable at a charge of +3, +2, +1, 0, −1, −2 and −3. A level counts here however deep it is, and needn't dope the crystal. Further charges may be stable in each. Of the levels that can be compared, (−2/−3) differs most: r²SCAN, HSE06 and DD-RSH-CAM put it 97%, 94% and 85% of the way up their gaps, and differ by 12% of the gap. These results aren't independent: the hybrids start from r²SCAN's structures and spins, or from each other's, and try no other charge, and r²SCAN takes HSE06's band edges.", "formation_energy_from_the_elements_in_mid_gap": {"about": "The guest comes from its element at 0 K, and any atom that it replaces returns to its own, so no compound limits their chemical potentials. The Fermi level is in the middle of HSE06's gap, and each method has its own lowest charge there. The elements have r²SCAN's structures and magnetic orders in each method, but for weak moments and moves worth under 0.05 eV, and any change that r²SCAN found in a larger supercell is added in each. Unless it's noted otherwise, the r²SCAN and rev-vdW-DF2 values are VASP's, shifted by our DFT code's difference from it on single points in r²SCAN. The HSE06 value comes from the same code and supercells as its levels, with no dispersion forces. The rev-vdW-DF2 value comes from single points in VASP on r²SCAN's structures and spins, at each charge within 0.5 eV of the lowest in r²SCAN. HSE06's and rev-vdW-DF2's formation energies haven't been checked against measurements. The shift of VASP's values is 0.21 eV downwards.", "r²SCAN": {"program": "VASP, shifted towards our DFT code", "charge": 1, "energy_eV": 9.58}, "HSE06": {"program": "our DFT code", "charge": 1, "energy_eV": 9.43, "by_charge_with_fermi_level_at_valence_band_top_eV": {"+3": -5.62, "+2": -0.85, "+1": 4.16, "0": 11.33, "−1": 19.65, "−2": 29.16, "−3": 39.05}}, "rev-vdW-DF2": {"program": "VASP, shifted towards our DFT code", "charge": 1, "energy_eV": 8.79}, "agreement": {"on_the_sign": "they agree", "spread_eV": 0.79, "spread_as_percent_of_the_mean_size": 9}}, "explaining_quantities": {"about": "These are for the first supercell, and the charges that came out stable, except those whose energy is only an estimate. Each functional relaxes from the last one's structure, and stops once it's predicted to gain under 8 meV more (16 in r²SCAN, after its first step), so distances may be a few hundredths of an Å off its own minimum, or still the last one's. One k-point can split bonds that should be equal, by as much as 6% for a soft centre in a narrow gap, and so a splitting of that size doesn't show a real distortion. A guest's move off its site may be false too. Orbitals are Kohn–Sham ones at the supercell's one k-point, which misses the band edges, and count from that functional's own valence-band top with no correction for the cell's charge, so they aren't transition levels. The nearest atoms needn't all be bonded.", "host_band_edges_on_r²SCAN's_structure_with_the_mean_potentials_aligned": {"r²SCAN": {"valence_band_top_eV": 0.0, "conduction_band_bottom_eV": 9.08}, "HSE06": {"valence_band_top_eV": -1.18, "conduction_band_bottom_eV": 9.34}}, "host_static_permittivity_in_r²SCAN_principal_values": [4.7, 4.7, 5.0], "r²SCAN": {"moments_and_shares": "within VASP's atomic spheres", "nearest_atoms_of_the_replaced_atom_Å": {"Al": [1.8, 1.8]}, "by_charge": {"+3": {"nearest_atoms_Å": {"F": [1.65, 1.65]}, "guest_off_its_site_Å": 1.04, "largest_move_of_a_host_atom_Å": 2.05, "the_cell's_moment_μB": 0, "highest_filled_orbital": {"eV": 1.87, "percent_on_the_guest": 51}, "lowest_empty_orbital": {"eV": 6.97, "percent_on_the_guest": 56}}, "+2": {"nearest_atoms_Å": {"F": [1.69, 1.69]}, "guest_off_its_site_Å": 1.04, "largest_move_of_a_host_atom_Å": 1.52, "the_cell's_moment_μB": 1, "moment_on_the_guest_μB": 0.22, "highest_filled_orbital": {"eV": 3.97, "percent_on_the_guest": 44}, "lowest_empty_orbital": {"eV": 5.86, "percent_on_the_guest": 46}}, "+1": {"nearest_atoms_Å": {"F": [1.75, 1.77]}, "guest_off_its_site_Å": 0.94, "largest_move_of_a_host_atom_Å": 1.3, "the_cell's_moment_μB": 0, "highest_filled_orbital": {"eV": 4.63, "percent_on_the_guest": 42}, "lowest_empty_orbital": {"eV": 8.84, "percent_on_the_guest": 48}}, "0": {"nearest_atoms_Å": {"Al": [2.3, 2.32], "F": [2.41, 2.43, 2.8, 2.81, 2.84, 2.86]}, "guest_off_its_site_Å": 0.82, "largest_move_of_a_host_atom_Å": 0.47, "the_cell's_moment_μB": 1, "moment_on_the_guest_μB": 0.32, "highest_filled_orbital": {"eV": 5.23, "percent_on_the_guest": 66}, "lowest_empty_orbital": {"eV": 7.45, "percent_on_the_guest": 63}}, "-1": {"nearest_atoms_Å": {"Al": [2.34, 2.35], "F": [2.52, 2.53, 2.8, 2.8, 2.85, 2.86, 2.87, 2.89]}, "guest_off_its_site_Å": 1.08, "largest_move_of_a_host_atom_Å": 0.47, "the_cell's_moment_μB": 0, "highest_filled_orbital": {"eV": 6.72, "percent_on_the_guest": 60}, "lowest_empty_orbital": {"eV": 8.28, "percent_on_the_guest": 59}}, "-2": {"nearest_atoms_Å": {"Al": [2.28, 2.32, 2.6], "F": [2.77, 2.77]}, "guest_off_its_site_Å": 1.04, "largest_move_of_a_host_atom_Å": 0.72, "the_cell's_moment_μB": 1, "moment_on_the_guest_μB": 0.28, "highest_filled_orbital": {"eV": 6.56, "percent_on_the_guest": 66}, "lowest_empty_orbital": {"eV": 8.45, "percent_on_the_guest": 57}}, "-3": {"nearest_atoms_Å": {"Al": [2.25, 2.37, 2.49, 2.62], "F": [2.81]}, "guest_off_its_site_Å": 1.08, "largest_move_of_a_host_atom_Å": 0.83, "the_cell's_moment_μB": 0, "highest_filled_orbital": {"eV": 6.25, "percent_on_the_guest": 49}, "lowest_empty_orbital": {"eV": 9.62, "percent_on_the_guest": 5}}}}, "HSE06": {"moments_and_shares": "Hirshfeld's and Voronoi's, in our DFT code", "nearest_atoms_of_the_replaced_atom_Å": {"Al": [1.8, 1.8]}, "by_charge": {"+3": {"nearest_atoms_Å": {"F": [1.64, 1.64]}, "guest_off_its_site_Å": 1.03, "largest_move_of_a_host_atom_Å": 2.05, "the_cell's_moment_μB": 0, "highest_filled_orbital": {"eV": 2.5, "percent_on_the_guest": 57}, "lowest_empty_orbital": {"eV": 8.61, "percent_on_the_guest": 48}}, "+2": {"nearest_atoms_Å": {"F": [1.68, 1.68]}, "guest_off_its_site_Å": 1.05, "largest_move_of_a_host_atom_Å": 1.51, "the_cell's_moment_μB": 1, "moment_on_the_guest_μB": 0.44, "highest_filled_orbital": {"eV": 4.74, "percent_on_the_guest": 44}, "lowest_empty_orbital": {"eV": 7.34, "percent_on_the_guest": 42}}, "+1": {"nearest_atoms_Å": {"F": [1.74, 1.76]}, "guest_off_its_site_Å": 0.95, "largest_move_of_a_host_atom_Å": 1.31, "the_cell's_moment_μB": 0, "highest_filled_orbital": {"eV": 5.32, "percent_on_the_guest": 41}, "lowest_empty_orbital": {"eV": 10.46, "percent_on_the_guest": 40}}, "0": {"nearest_atoms_Å": {"Al": [2.32, 2.33], "F": [2.4, 2.41, 2.78, 2.79, 2.83, 2.84, 2.88, 2.89]}, "guest_off_its_site_Å": 0.86, "largest_move_of_a_host_atom_Å": 0.45, "the_cell's_moment_μB": 1, "moment_on_the_guest_μB": 0.63, "highest_filled_orbital": {"eV": 5.93, "percent_on_the_guest": 61}, "lowest_empty_orbital": {"eV": 8.77, "percent_on_the_guest": 56}}, "-1": {"nearest_atoms_Å": {"Al": [2.33, 2.33], "F": [2.51, 2.51, 2.8, 2.81, 2.87, 2.87, 2.87, 2.88]}, "guest_off_its_site_Å": 1.07, "largest_move_of_a_host_atom_Å": 0.47, "the_cell's_moment_μB": 0, "highest_filled_orbital": {"eV": 7.4, "percent_on_the_guest": 55}, "lowest_empty_orbital": {"eV": 9.77, "percent_on_the_guest": 49}}, "-2": {"nearest_atoms_Å": {"Al": [2.29, 2.32, 2.57], "F": [2.75, 2.77, 2.85]}, "guest_off_its_site_Å": 1.05, "largest_move_of_a_host_atom_Å": 0.71, "the_cell's_moment_μB": 1, "moment_on_the_guest_μB": 0.61, "highest_filled_orbital": {"eV": 7.38, "percent_on_the_guest": 59}, "lowest_empty_orbital": {"eV": 9.82, "percent_on_the_guest": 50}}, "-3": {"nearest_atoms_Å": {"Al": [2.26, 2.36, 2.44, 2.61], "F": [2.81]}, "guest_off_its_site_Å": 1.06, "largest_move_of_a_host_atom_Å": 0.82, "the_cell's_moment_μB": 0, "highest_filled_orbital": {"eV": 6.86, "percent_on_the_guest": 48}, "lowest_empty_orbital": {"eV": 11.0, "percent_on_the_guest": 4}}}}, "DD-RSH-CAM": {"moments_and_shares": "Hirshfeld's and Voronoi's, in our DFT code", "nearest_atoms_of_the_replaced_atom_Å": {"Al": [1.77, 1.77]}, "by_charge": {"+3": {"nearest_atoms_Å": {"F": [1.6, 1.61]}, "guest_off_its_site_Å": 0.98, "largest_move_of_a_host_atom_Å": 2.08, "the_cell's_moment_μB": 0, "highest_filled_orbital": {"eV": 3.91, "percent_on_the_guest": 62}, "lowest_empty_orbital": {"eV": 13.4, "percent_on_the_guest": 51}}, "+2": {"nearest_atoms_Å": {"F": [1.65, 1.65]}, "guest_off_its_site_Å": 1.02, "largest_move_of_a_host_atom_Å": 1.55, "the_cell's_moment_μB": 1, "moment_on_the_guest_μB": 0.45, "highest_filled_orbital": {"eV": 6.33, "percent_on_the_guest": 47}, "lowest_empty_orbital": {"eV": 12.28, "percent_on_the_guest": 43}}, "+1": {"nearest_atoms_Å": {"F": [1.71, 1.72]}, "guest_off_its_site_Å": 0.91, "largest_move_of_a_host_atom_Å": 1.29, "the_cell's_moment_μB": 0, "highest_filled_orbital": {"eV": 7.04, "percent_on_the_guest": 44}, "lowest_empty_orbital": {"eV": 15.3, "percent_on_the_guest": 40}}, "0": {"nearest_atoms_Å": {"Al": [2.33, 2.33], "F": [2.43, 2.44, 2.77, 2.77, 2.78, 2.78]}, "guest_off_its_site_Å": 0.97, "largest_move_of_a_host_atom_Å": 0.51, "the_cell's_moment_μB": 1, "moment_on_the_guest_μB": 0.65, "highest_filled_orbital": {"eV": 7.5, "percent_on_the_guest": 63}, "lowest_empty_orbital": {"eV": 13.48, "percent_on_the_guest": 56}}, "-1": {"nearest_atoms_Å": {"Al": [2.32, 2.34], "F": [2.54, 2.54, 2.79, 2.8, 2.8, 2.81]}, "guest_off_its_site_Å": 1.21, "largest_move_of_a_host_atom_Å": 0.52, "the_cell's_moment_μB": 0, "highest_filled_orbital": {"eV": 9.19, "percent_on_the_guest": 57}, "lowest_empty_orbital": {"eV": 14.49, "percent_on_the_guest": 50}}, "-2": {"nearest_atoms_Å": {"Al": [2.28, 2.31, 2.65, 2.83], "F": [2.75, 2.75, 2.81]}, "guest_off_its_site_Å": 1.17, "largest_move_of_a_host_atom_Å": 0.75, "the_cell's_moment_μB": 1, "moment_on_the_guest_μB": 0.62, "highest_filled_orbital": {"eV": 9.21, "percent_on_the_guest": 61}, "lowest_empty_orbital": {"eV": 14.5, "percent_on_the_guest": 50}}, "-3": {"nearest_atoms_Å": {"Al": [2.26, 2.34, 2.42, 2.6]}, "guest_off_its_site_Å": 1.14, "largest_move_of_a_host_atom_Å": 0.88, "the_cell's_moment_μB": 0, "highest_filled_orbital": {"eV": 8.69, "percent_on_the_guest": 50}, "lowest_empty_orbital": {"eV": 15.89, "percent_on_the_guest": 4}}}}}, "structure": {"host": {"relaxed_in": "r²SCAN", "relaxed_by": "our DFT code", "cell": {"a": 4.884, "c": 12.484}, "sites": [["Al", "6b", 0, 0, 0], ["F", "18e", 0.4135, 0, 0.25]], "starting_structure": "a measured one from the Crystallography Open Database"}, "defect_in_r²SCAN": {"supercell_vectors_Å": [[-4.884, -8.459, 0.0], [-9.768, 0.0, 0.0], [-4.884, -2.82, -8.323]], "the_16_nearest_atoms_from_the_guest_by_charge_Å": {"+3": [["F", 1.1, 1.14, -0.46], ["F", 0.58, -0.16, 1.53], ["F", 1.04, -2.06, -0.48], ["F", -1.51, 2.14, -0.23], ["F", -1.94, 0.65, 1.7], ["Al", -0.39, -2.05, -1.66], ["F", 0.56, -0.79, -2.54], ["F", 0.09, 2.55, 1.69], ["Al", -1.63, 2.3, 1.5], ["F", -1.32, -2.95, -0.48], ["F", -2.36, -1.82, 1.55], ["F", -2.32, 0.88, -2.39], ["F", 3.03, 0.59, 1.61], ["Al", 2.13, -0.46, 2.75], ["F", 2.47, -1.88, 1.65], ["F", -1.82, -1.63, -2.55]], "+2": [["F", 0.72, -0.44, 1.46], ["F", 1.26, 0.99, -0.54], ["Al", -1.27, 1.98, 0.9], ["F", 1.16, -2.24, -0.54], ["Al", -0.28, -2.06, -1.63], ["F", 0.66, -0.83, -2.56], ["F", -1.32, 2.41, -0.74], ["F", 0.21, 2.37, 1.72], ["F", -2.16, 0.9, 1.82], ["F", -1.29, -2.98, -0.48], ["F", -2.37, -1.82, 1.5], ["F", 3.07, 0.48, 1.48], ["Al", 2.2, -0.57, 2.63], ["F", -1.73, -1.63, -2.56], ["F", -2.31, 0.86, -2.52], ["Al", 2.15, 2.33, -1.59]], "+1": [["F", 0.85, -0.48, 1.45], ["F", 1.34, 1.0, -0.59], ["Al", -1.02, 1.88, 0.9], ["Al", -0.17, -1.9, -1.51], ["F", 1.36, -2.28, -0.56], ["F", 0.77, -0.77, -2.6], ["F", -1.26, 2.52, -0.69], ["F", -2.18, 1.07, 1.87], ["F", 0.37, 2.47, 1.78], ["F", -2.27, -1.73, 1.51], ["F", -1.2, -2.99, -0.46], ["F", -1.63, -1.57, -2.54], ["F", -2.2, 0.92, -2.49], ["Al", 2.27, -0.54, 2.62], ["F", 3.16, 0.54, 1.51], ["Al", 2.21, 2.35, -1.56]], "0": [["Al", 1.2, -1.59, -1.15], ["Al", 1.2, 1.62, 1.15], ["F", -0.66, -1.29, 1.92], ["F", -0.66, 1.31, -1.93], ["F", -0.15, -1.35, -2.45], ["F", -0.15, 1.37, 2.45], ["F", 0.26, -2.83, -0.07], ["F", 0.26, 2.85, 0.07], ["F", -2.24, -1.85, 0.01], ["F", -2.23, 1.87, -0.01], ["F", 2.23, -0.36, -2.07], ["F", 2.23, 0.39, 2.07], ["F", 2.62, -1.76, -0.01], ["F", 2.63, 1.78, 0.01], ["Al", -1.18, -2.88, 1.02], ["Al", -1.18, 2.9, -1.03]], "-1": [["Al", 1.45, -1.49, -1.08], ["Al", 1.45, 1.5, 1.08], ["F", -0.46, 1.4, -2.05], ["F", -0.45, -1.39, 2.06], ["F", 0.12, -1.32, -2.47], ["F", 0.11, 1.32, 2.47], ["F", -2.06, 1.97, -0.02], ["F", -2.07, -1.97, 0.03], ["F", 0.52, -2.83, -0.01], ["F", 0.52, 2.84, 0.02], ["F", -2.35, -0.4, -2.1], ["F", -2.35, 0.41, 2.11], ["Al", -0.93, -2.88, 1.04], ["Al", -0.93, 2.89, -1.03], ["F", 2.51, -0.34, -2.08], ["Al", -0.93, -0.05, -3.14]], "-2": [["Al", 1.26, -1.79, -0.66], ["Al", 1.24, 1.3, 1.46], ["Al", -0.95, -0.24, -2.41], ["F", -0.7, 1.66, -2.1], ["F", -0.1, -1.9, -2.01], ["Al", -1.01, 2.61, -0.59], ["F", -2.22, 1.74, 0.49], ["F", 0.46, 2.8, 0.51], ["F", -0.1, 1.05, 2.77], ["F", 2.38, -0.65, -1.67], ["F", -2.16, -2.07, 0.49], ["F", 0.37, -3.04, 0.46], ["F", -0.65, -1.65, 2.55], ["F", -2.59, -0.61, -1.67], ["F", 2.79, 1.54, 0.47], ["F", 2.31, 0.15, 2.51]], "-3": [["Al", 1.48, -1.42, -0.94], ["Al", 1.34, 1.61, 1.12], ["Al", -0.64, 0.12, -2.4], ["Al", -0.68, -2.32, 1.0], ["F", 0.14, -1.55, -2.35], ["F", -2.24, -1.7, 0.25], ["F", -0.45, -1.27, 2.53], ["F", 0.05, 1.52, 2.51], ["F", -2.06, 2.15, 0.15], ["F", -0.58, 1.98, -2.15], ["F", 0.83, -2.93, 0.02], ["F", 0.46, 3.01, 0.16], ["F", -2.42, -0.17, -1.97], ["F", 2.56, -0.2, -1.96], ["F", -2.38, 0.6, 2.22], ["F", 2.95, -1.54, 0.17]]}}}, "notes": {"on all the methods": ["Charges from +3 to −3 were calculated, in a supercell of 64 atoms whose images lie 9.8 Å apart. There, at one mean-value k-point, away from Γ, VASP relaxed 128 defect structures with PBEsol, and then, with r²SCAN, the best at each charge that the defect held. A relaxation stops, often at its first step in the second functional, once it is predicted to gain under 4 meV more in the first or 8 meV in the second (16 after its first step), and that gain is counted. One that runs out of steps may have up to 50 meV left. The size correction (after Kumagai and Oba) uses a static permittivity of 4.7 to 5.0 by axis. Of the structures in PBEsol, 60 began from random distortions, at charges of +3, +2, +1, 0, −1, −2 and −3. Where PBEsol left other forms near the best there, the lowest few were relaxed in r²SCAN too. Last, ten in PBEsol began from the best structure of a nearby charge. That stage, with its finds carried to nearby charges, lowered the first supercell's own state by 0.88 eV at +3, 0.29 eV at +2 and 0.74 eV at +1. Since the first supercell's size can decide between close structures, one more of them, at a charge of +3, was relaxed in r²SCAN in a larger one too. No clearly lower state came of that.", "Only the nearest neighbours are listed, so longer bonds may be left out.", "Every value leaves out spin–orbit coupling, which in r²SCAN hardly changes the host's gap.", "The host was relaxed with its symmetry kept. On a coarser k-mesh that both codes took, VASP's gap with the supercell's PAW files differs from our DFT code's in HSE06 by −0.041 eV (−0.4%), and in DD-RSH-CAM by −0.172 eV (−1.1%). The conduction-band bottom is set by our DFT code's gap, so depths below it from VASP's cells would change by as much against VASP's own.", "DD-RSH-CAM's share of exact exchange comes from the electronic permittivity in r²SCAN, and wasn't made self-consistent. Fitted to the screening in the random-phase approximation on r²SCAN's bands, its inverse range is 1.55 Å⁻¹.", "The search can still miss a lower structure. In 91 settled defects of a random sample, twelve further random starting structures at each charge that they held lowered the least energy at some Fermi level by over 0.1 eV in 11, in r²SCAN's first supercell. The median of those falls was 0.4 eV (17% of the gap), and the largest 1.9 eV. Counting unstable charges too, 27 of 424 states fell by over 0.1 eV. This record's values include no such further random structures.", "At a charge of +2, the stage with random starts replaced the search's earlier state, for a gain of under 0.5 eV. That earlier state didn't go on to any larger supercell or hybrid, where it could be the lower. ", "To scale any error here, 0.1 eV is 0.95% of this crystal's gap in HSE06. The tests and other runs of ours that the methods' notes cite mostly used earlier builds of the programs."], "on r²SCAN": ["Aligned by the mean electrostatic potential, HSE06's valence-band top lies 1.18 eV below r²SCAN's, and its conduction-band bottom 0.26 eV above r²SCAN's, whose gap is 9.08 eV with the supercell's settings. Unless it is said below, a deep level stays put while those edges move, so its depth changes by that edge's shift.", "With r²SCAN, VASP also relaxed the states that are stable or nearly so in a larger supercell, of 152 atoms whose images lie 12.5 Å apart, and corrected them likewise. That changed their energies by +0.68 eV at +3, +0.19 eV at +2, +0.05 eV at +1, −0.11 eV at 0, −0.17 eV at −1, −0.03 eV at −2 and +0.16 eV at −3. The results include those changes, while the structures and the relaxation that follows a capture are the first cell's. Any other charge takes the change of the nearest one that was repeated. Counting from the valence-band top, the first cell alone gave (+3/+1) at 5.17 eV; (+1/0) at 7.18 eV; (0/−1) at 8.48 eV; (−1/−2) at 9.31 eV; (−2/−3) at 9.98 eV. A still larger cell might move (+3/+2), (+2/+1), (+1/0), (−1/−2) and (−2/−3) by up to as much again, either way.", "At a charge of −3, it has 4 Al at 2.25 to 2.62 Å, where F had 2 Al at 1.80 Å, and lies 1.1 Å off the site, and 2 F atoms have moved 0.8 Å away from the defect's site. At a charge of −2, with one unpaired electron and 73% of the atoms' spin on one Si, it has 3 Al at 2.28 to 2.60 Å and 2 F at 2.77 Å, where F had 2 Al at 1.80 Å and 1 F at 2.55 Å, and lies 1.0 Å off the site, and 3 F atoms have moved 0.6 to 0.7 Å away from the defect's site. At a charge of −1, it has 2 Al at 2.35 Å and 6 F at 2.52 to 2.86 Å, where F had 2 Al at 1.80 Å and 2 F at 2.55 Å, and lies 1.1 Å off the site. At a charge of 0, with one unpaired electron and 71% of the atoms' spin on one Si, it has 2 Al at 2.31 Å and 4 F at 2.41 to 2.81 Å, where F had 2 Al at 1.80 Å and 2 F at 2.55 Å, and lies 0.8 Å off the site. At a charge of +1, it has 2 F at 1.76 Å, where F had 2 Al at 1.80 Å (of which 2 Al are now 2.32 to 2.43 Å away), and lies 0.9 Å off the site, and one Al atom has moved 1.3 Å away from the defect's site.", "At a charge of +2 the defect can capture an electron from the conduction-band bottom, which frees 5.49 eV. The atoms then move, by 2.4 amu^½ Å in mass-weighted distance, and give 1.87 eV to phonons, so the emission peaks at 3.62 eV. Of that relaxation, 0.60 eV is the correction for the cell's size, mostly for the ions' polarisation beyond it. The motion and its forces are only those within the cell. By the forces that set off that motion, the phonons' mean energy is 69 meV, and so the Huang–Rhys factor is 27. That makes the band 0.84 eV wide at half its height in the cold, and 0.91 eV at 300 K. The two states' parabolas cross 1.7 eV up, which is the classical barrier to capture without light. Any error in HSE06's gap passes into these energies. Stiff modes rule the phonons' mean energy, so the Huang–Rhys factor is a lower bound. In our tests of an earlier version of this method in GaN, emission peaks were 0.15 to 0.9 eV too low, or 4 to 26% of its gap.", "The search stops at a charge of +3, though the defect may have more electrons to lose. So a level may be missing, and the formation energy too high where the Fermi level is low. Runs beyond it were made, but some didn't settle or moved atoms too far out for this cell.", "F₂ is taken as no richer than at 1000 K and 1 bar, and all else is at 0 K. With the Fermi level less than 3.52 eV above the valence-band top its energy is below zero, so it would form until it had pushed the Fermi level back.", "The size correction reaches 3.3 eV in the first supercell, so the energy at a charge of +3, +2 and −3 is less sure. Its structure at a charge of +3 and +2 isn't described here, and may differ by bonds that are broken or made. HSE06 often makes so wide a gap too narrow, by a few tenths of an eV or, in the widest, by over 2 eV, so levels may lie further from one edge or both than is given, and one just inside the true gap may be missed. The edges' error also passes into the formation energies of charged states, and of those with a shallow or localised carrier.", "The chemical potentials rest on energies at 0 K in r²SCAN, by our DFT code, of the elements, the host and any competing phases, each relaxed within its symmetry and searched for lower magnetic states in small cells. Those phases were picked from lists of known and predicted crystals by earlier calculations and learned potentials' estimates, so one may have been missed. Unmeasured cells that seem to be only the host with a little of the guest weren't counted."], "on HSE06": ["Our DFT code then relaxed the perfect cell and eight of the defect's structures in HSE06, on the same lattice. The perfect cell's atoms moved by up to 0.01 Å, which gained 0.02 eV, and the defect's structures were given the same moves beforehand. The valence-band top and the gap of 10.54 eV are HSE06's by our DFT code for the crystal's own cell, whose atoms were relaxed likewise, but on a k-mesh and with its symmetry kept. That widened the gap by 0.03 eV.", "At each structure's end our DFT code searched for a lower electronic state, with the net spin free. The atoms were held in that search, so it can miss a state that is lower only once they have moved. For the states that count it found none more than 0.03 eV lower.", "At a charge of +3 the defect was also relaxed from the structure and spin that it has in DD-RSH-CAM, which gave no clearly lower state that it holds tightly.", "With r²SCAN, VASP also relaxed the states that are stable or nearly so in a larger supercell, of 152 atoms whose images lie 12.5 Å apart, and corrected them likewise. That changed their energies by +0.68 eV at +3, +0.19 eV at +2, +0.05 eV at +1, −0.11 eV at 0, −0.17 eV at −1, −0.03 eV at −2 and +0.16 eV at −3. HSE06 wasn't run in that cell, and its energies at those charges are given the same changes. A still larger cell might move a level by up to as much again, either way. Any other charge takes the change of the nearest one that was repeated.", "As the Fermi level rises through the gap, the defect's charge goes from +3 to +2, then +1, then 0, then −1, then −2, then −3. (+3/+2) lies 4.77 eV above the valence-band top and 5.77 eV below the conduction-band bottom. (+2/+1) lies 5.00 eV above the valence-band top and 5.54 eV below the conduction-band bottom. (+1/0) lies 7.17 eV above the valence-band top and 3.38 eV below the conduction-band bottom. (0/−1) lies 8.32 eV above the valence-band top and 2.22 eV below the conduction-band bottom. (−1/−2) lies 9.51 eV above the valence-band top and 1.03 eV below the conduction-band bottom. (−2/−3) lies 9.90 eV above the valence-band top and 0.65 eV below the conduction-band bottom.", "Counting from the valence-band top, the study from r²SCAN's energies, in HSE06's gap of 10.52 eV on r²SCAN's structure, has (+3/+2) at 4.69 eV; (+2/+1) at 5.02 eV; (+1/0) at 7.02 eV; (0/−1) at 8.42 eV; (−1/−2) at 9.45 eV; (−2/−3) at 10.17 eV.", "At a charge of −3, it has 4 Al at 2.26 to 2.61 Å, where F had 2 Al at 1.80 Å, and lies 1.1 Å off the site, and 2 F atoms have moved 0.8 Å away from the defect's site. At a charge of −2, with one unpaired electron and 62% of the atoms' spin on one Si, it has 3 Al at 2.29 to 2.57 Å and 2 F at 2.76 Å, where F had 2 Al at 1.80 Å and 1 F at 2.55 Å, and lies 1.1 Å off the site, and 3 F atoms have moved 0.5 to 0.7 Å away from the defect's site. At a charge of −1, it has 2 Al at 2.33 Å and 4 F at 2.51 to 2.81 Å, where F had 2 Al at 1.80 Å and 2 F at 2.55 Å, and lies 1.1 Å off the site. At a charge of 0, with one unpaired electron and 63% of the atoms' spin on one Si, it has 2 Al at 2.32 Å and 5 F at 2.40 to 2.83 Å, where F had 2 Al at 1.80 Å and 3 F at 2.55 Å, and lies 0.9 Å off the site. At a charge of +1, it has 2 F at 1.75 Å, where F had 2 Al at 1.80 Å (of which 2 Al are now 2.33 to 2.44 Å away), and lies 0.9 Å off the site, and one Al atom has moved 1.3 Å away from the defect's site.", "The defect's own relaxation in HSE06 gained 0.02 eV at +3, 0.02 eV at +2, 0.01 eV at +1, 0.01 eV at 0, 0.01 eV at −1, 0.02 eV at −2 and 0.03 eV at −3.", "At a charge of +2 the defect can capture an electron from the conduction-band bottom, which frees 5.54 eV. The atoms then move, by 2.3 amu^½ Å in mass-weighted distance, and give 1.88 eV to phonons, so the emission peaks at 3.66 eV. Of that relaxation, 0.58 eV is the correction for the cell's size, mostly for the ions' polarisation beyond it. The motion and its forces are only those within the cell. By the forces that set off that motion, the phonons' mean energy is 70 meV, and so the Huang–Rhys factor is 27. That makes the band 0.85 eV wide at half its height in the cold, and 0.91 eV at 300 K. The two states' parabolas cross 1.8 eV up, which is the classical barrier to capture without light. Any error in HSE06's gap passes into these energies. Stiff modes rule the phonons' mean energy, so the Huang–Rhys factor is a lower bound. This hybrid's light, as it's calculated here, wasn't checked against measurement.", "The search stops at a charge of +3, though the defect may have more electrons to lose. So a level may be missing where the Fermi level is low. Runs beyond it were made, but some didn't settle or moved atoms too far out for this cell.", "The charge +2 is stable by only 0.12 eV, which is within this method's error, so it may not be stable at all. HSE06 often makes so wide a gap too narrow, by a few tenths of an eV or, in the widest, by over 2 eV, so levels may lie further from one edge or both than is given, and one just inside the true gap may be missed."], "on DD-RSH-CAM": ["Our DFT code then relaxed the perfect cell and eight of the defect's structures in DD-RSH-CAM, on the same lattice. The perfect cell's atoms moved by up to 0.14 Å, which gained 0.98 eV, and the defect's structures were given the same moves beforehand. The valence-band top and the gap of 15.53 eV are DD-RSH-CAM's by our DFT code for the crystal's own cell, whose atoms were relaxed likewise, but on a k-mesh and with its symmetry kept. That widened the gap by 0.12 eV. DD-RSH-CAM's share of exact exchange falls from 100% at short range to 51% at long range, which is the inverse of the crystal's electronic permittivity, and is half way between at 0.3 Å.", "At each structure's end our DFT code searched for a lower electronic state, with the net spin free. The atoms were held in that search, so it can miss a state that is lower only once they have moved. For the states that count it found none more than 0.03 eV lower.", "At a charge of +3 the defect was also relaxed from the structure and spin that it has in HSE06, which gave no clearly lower state that it holds tightly.", "With r²SCAN, VASP also relaxed the states that are stable or nearly so in a larger supercell, of 152 atoms whose images lie 12.5 Å apart, and corrected them likewise. That changed their energies by +0.68 eV at +3, +0.19 eV at +2, +0.05 eV at +1, −0.11 eV at 0, −0.17 eV at −1, −0.03 eV at −2 and +0.16 eV at −3. DD-RSH-CAM wasn't run in that cell, and its energies at those charges are given the same changes. A still larger cell might move a level by up to as much again, either way. Any other charge takes the change of the nearest one that was repeated.", "As the Fermi level rises through the gap, the defect's charge goes from +3 to +2, then +1, then 0, then −1, then −2, then −3. (+3/+2) lies 8.30 eV above the valence-band top and 7.23 eV below the conduction-band bottom. (+2/+1) lies 8.40 eV above the valence-band top and 7.13 eV below the conduction-band bottom. (+1/0) lies 10.43 eV above the valence-band top and 5.09 eV below the conduction-band bottom. (0/−1) lies 11.63 eV above the valence-band top and 3.90 eV below the conduction-band bottom. (−1/−2) lies 13.10 eV above the valence-band top and 2.43 eV below the conduction-band bottom. (−2/−3) lies 13.22 eV above the valence-band top and 2.31 eV below the conduction-band bottom.", "Counting from the valence-band top, the study from r²SCAN's energies, in HSE06's gap of 10.5 eV, has (+3/+2) at 4.69 eV; (+2/+1) at 5.02 eV; (+1/0) at 7.02 eV; (0/−1) at 8.42 eV; (−1/−2) at 9.45 eV; (−2/−3) at 10.17 eV. That puts (+3/+2) 5.83 eV, (+2/+1) 5.49 eV, (+1/0) 3.49 eV, (0/−1) 2.09 eV, (−1/−2) 1.07 eV and (−2/−3) 0.34 eV below HSE06's conduction-band bottom.", "At a charge of −3, it has 4 Al at 2.26 to 2.60 Å, where F had 2 Al at 1.77 Å, and lies 1.1 Å off the site, and 2 F atoms have moved 0.9 Å away from the defect's site. At a charge of −2, with one unpaired electron and 62% of the atoms' spin on one Si, it has 3 Al at 2.28 to 2.65 Å and 2 F at 2.75 Å, where F had 2 Al at 1.77 Å and 1 F at 2.53 Å, and lies 1.2 Å off the site, and 3 F atoms have moved 0.6 to 0.8 Å away from the defect's site. At a charge of −1, it has 2 Al at 2.33 Å and 6 F at 2.54 to 2.81 Å, where F had 2 Al at 1.77 Å and 4 F at 2.49 to 2.53 Å, and lies 1.2 Å off the site. At a charge of 0, with one unpaired electron and 65% of the atoms' spin on one Si, it has 2 Al at 2.33 Å and 6 F at 2.43 to 2.78 Å, where F had 2 Al at 1.77 Å and 4 F at 2.49 to 2.53 Å, and lies 1.0 Å off the site. At a charge of +1, it has 2 F at 1.72 Å, where F had 2 Al at 1.77 Å (of which 2 Al are now 2.31 to 2.46 Å away), and lies 0.9 Å off the site, and one Al atom has moved 1.3 Å away from the defect's site.", "The defect's own relaxation in DD-RSH-CAM gained 0.60 eV at +3, 0.43 eV at +2, 0.34 eV at +1, 0.21 eV at 0, 0.20 eV at −1, 0.29 eV at −2 and 0.43 eV at −3.", "At a charge of +2 the defect can capture a hole from the valence-band top, which frees 8.30 eV. The atoms then move, by 6.2 amu^½ Å in mass-weighted distance, and give 3.59 eV to phonons, so the emission peaks at 4.70 eV. That relaxation includes its change of −0.38 eV from the first supercell to the larger one in r²SCAN, since that cell changed the two charges' energies unequally. Of the first supercell's 3.97 eV, 1.64 eV is the correction for the cell's size, mostly for the ions' polarisation beyond it. The motion and its forces are only those within the cell. By the forces that set off that motion, the phonons' mean energy is 60 meV, and so the Huang–Rhys factor is 60. That makes the band 1.09 eV wide at half its height in the cold, and 1.20 eV at 300 K. The two states' parabolas cross 1.5 eV up, which is the classical barrier to capture without light. Any error in DD-RSH-CAM's gap passes into these energies. Stiff modes rule the phonons' mean energy, so the Huang–Rhys factor is a lower bound. This hybrid's light, as it's calculated here, wasn't checked against measurement.", "The search stops at a charge of +3, though the defect may have more electrons to lose. So a level may be missing where the Fermi level is low. Runs beyond it were made, but some didn't settle or moved atoms too far out for this cell.", "The charges +2 and −2 are stable by 0.06 eV at most, which is within this method's error, so they may not all be stable. In our tests on seven alkali halides, DD-RSH-CAM's gap was within 0.45 eV of the measured one in five, and 0.8 and 1.3 eV too wide in the two fluorides. So this gap may be too wide, and levels may lie nearer one edge or both than is given."]}, "run_times": ["HSE06 single point, with a search for lower states, in our DFT code, 2 runs (64 atoms): 80 to 109 s each on 8 vCPUs (AMD EPYC, Intel Xeon).", "HSE06 relaxation, with a search for lower states, in our DFT code, 9 runs (64 atoms): 71 to 789 s each on 8 vCPUs (AMD EPYC, Intel Xeon).", "HSE06 band edges of the host in our DFT code (8 atoms): 6 s on 16 vCPUs (AMD EPYC).", "HSE06 relaxation of the host's own cell in our DFT code (8 atoms): 19 s on 8 vCPUs (AMD EPYC).", "HSE06 band edges of the host in our DFT code (8 atoms): 10 s on 8 vCPUs (AMD EPYC).", "DD-RSH-CAM single point, with a search for lower states, in our DFT code, 2 runs (64 atoms): 93 to 190 s each on 8 vCPUs (AMD EPYC, Intel Xeon).", "DD-RSH-CAM relaxation, with a search for lower states, in our DFT code, 10 runs (64 atoms): 182 to 731 s each on 8 vCPUs (AMD EPYC, Intel Xeon).", "DD-RSH-CAM band edges of the host in our DFT code (8 atoms): 11 s on 16 vCPUs (AMD EPYC).", "DD-RSH-CAM relaxation of the host's own cell in our DFT code (8 atoms): 32 s on 8 vCPUs (AMD EPYC).", "DD-RSH-CAM band edges of the host in our DFT code (8 atoms): 18 s on 8 vCPUs (AMD EPYC).", "HSE06 single point of a reference in our DFT code, 2 runs (2 atoms): 5 to 11 s each on 8 vCPUs (AMD EPYC).", "r²SCAN single point, with a search for lower states, in our DFT code, 8 runs (64 atoms): 21 to 86 s each on 8 vCPUs (AMD EPYC, Intel Xeon).", "r²SCAN single point of a reference in our DFT code, 2 runs (2 atoms): 2 to 5 s each on 8 vCPUs (AMD EPYC).", "G₀W₀ of the host in our DFT code (8 atoms): 5 s on 16 vCPUs (AMD EPYC).", "G₀W₀ of a doped supercell in our DFT code, 4 runs (64 atoms): 47 to 225 s each on 16 vCPUs (AMD EPYC, Intel Xeon)."]}